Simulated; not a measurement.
{"material": "amorphous SiO₂/largely crystalline HfO₂ with an oxide layer of 50% Li and 50% Ta", "family": "dipole layers between amorphous silica and largely crystalline hafnia", "design": {"dopant": "Li", "codopant": "Ta", "share": 50}, "added_cations_1e14_per_cm2": {"Li": 3.63, "Ta": 3.63}, "method": "Learned potentials made this structure. NEP89 quenched the two films, and PET-MAD relaxed them, and then, with every mass set to 25 u, melted the middle of the stack at 5000 K, held it at 3200 K for 4.5 ps, cooled it to 1400 K in 9 ps and then to 100 K, and relaxed it. r²SCAN at 500 eV (PAW, Γ point, dipole correction) then relaxed it for up to 12 steps, towards 0.12 eV/Å. Atoms tagged 0 stayed where the potentials put them, and those tagged 2 moved as one body. The undoped stacks' and crystalline oxides' values were calculated beforehand in the DFT code, with the same PAW files. A threshold shift is the vacuum step of a blank, which is the same stack with a layer of HfO₂, less this stack's.", "check_against_measurements": "This method missed its check: for six elements, differences between mean shifts were 0.32 V off, where 0.25 was allowed and predicting no change gives 0.44. That supports a large change's direction, and not its size. The other quantities are unchecked. No measured shift was compared for Li.", "limits": "There is no silicon channel, gate metal or fixed charge, and the layer was put at the interface by hand. The potentials have no explicit long-range electrostatics. PET-MAD's energies favour large dipoles more than r²SCAN's do, so it probably exaggerates differences between layers. The slab's free faces can set its gap. The melt's height is fixed by an assumed volume for each oxide, which the added thickness mostly repeats.", "note": "This is one small glass. Its step scatters from glass to glass by 0.6 to 1.2 V, depending on the layer, so only the mean of many is a prediction. A state's shares are as the DFT code divides it among the atoms, and another division would give other shares.", "zero_of_the_shifts": "The blank only adds HfO₂ to HfO₂, which should shift nothing, yet its vacuum step lies 0.26 ± 0.05 V from that of the stack with no layer, for an unknown cause. So the zero of these shifts is unsure by about that much, and those from the blank were mostly more negative than the measured ones.", "threshold_shift_of_all_cells_V": {"mean": -0.584, "standard_error": 0.069, "cells": 128, "mean_from_the_stack_with_no_layer": -0.319}, "r2SCAN": {"vacuum_step_hafnia_less_silica_eV": -1.161, "slab_gap_eV": 4.521, "highest_filled_state_shares": {"O": 0.95, "Si": 0.0, "Hf": 0.05, "Li": 0.0, "Ta": 0.0}, "lowest_empty_state_shares": {"O": 0.41, "Si": 0.0, "Hf": 0.54, "Li": 0.0, "Ta": 0.04}, "threshold_shift_V": -0.106, "largest_force_left_eV_per_angstrom": 0.584, "dopants": {"Li": {"effective_coordination_number": 3.03, "oxygen_bond_angstrom": 1.914, "share_of_its_oxygens_on_Si": 0.45, "share_of_its_oxygens_on_Hf": 0.64}, "Ta": {"effective_coordination_number": 4.64, "oxygen_bond_angstrom": 1.911, "share_of_its_oxygens_on_Si": 0.2, "share_of_its_oxygens_on_Hf": 0.65}}, "Si_O_Si_bridges": 41, "oxygens_on_one_Si": 15, "O_O_bonds": 0}, "structure_from_the_learned_potentials": {"cell_angstrom": [10.5, 10.5, 29.0], "elements": "O O Si O O O O O O Si Si O Si Si Si O O O Si O O O Si O O O Si Si O O Si O O O Si O Si O O Si O O O O O Si O Si O Si Si O O Si Si Si O O O O O Si O O O O Si Si O O O O Hf O O Hf Hf O O Hf O O O Hf O O O O O O O O O Hf O O O Hf Hf O O Hf O Hf O O Hf O Hf O Hf O O O Hf O Hf Hf O O O O O Hf Hf O Hf Hf Hf Hf O O O O O O Hf O O O O Hf O O Li O O O Ta O O O Ta Ta O O O Li O O Li Li Ta O", "tags": "01111011100000101111101111100001011011100010001001100011011011101101010121122121111122211211222211222111122221212111122222112112111111221122222211111111111111111111", "positions_angstrom": [[4.499, 5.243, 8.219], [2.144, 2.765, 9.779], [6.977, 4.393, 12.372], [7.616, 7.741, 12.883], [0.501, 0.714, 11.47], [5.368, 9.921, 8.049], [4.792, 5.394, 15.463], [2.202, 9.452, 16.578], [6.79, 0.042, 15.278], [0.792, 3.009, 8.87], [7.914, 2.068, 6.595], [8.447, 5.785, 8.729], [2.76, 0.124, 5.855], [0.438, 2.083, 6.085], [7.545, 6.289, 9.985], [2.792, 8.955, 5.442], [1.771, 4.462, 11.663], [9.553, 9.096, 12.051], [0.818, 3.33, 15.502], [7.738, 5.284, 11.259], [8.48, 1.181, 11.366], [0.823, 3.657, 5.7], [2.957, 8.321, 10.775], [6.085, 1.246, 10.018], [6.971, 9.784, 11.335], [5.799, 0.87, 12.71], [0.508, 4.392, 12.621], [3.788, 9.513, 8.243], [1.086, 4.467, 8.151], [6.609, 2.054, 5.59], [2.963, 7.455, 6.273], [3.335, 6.863, 10.178], [4.731, 3.863, 5.965], [5.938, 6.426, 9.894], [4.45, 5.778, 9.727], [4.02, 1.155, 5.437], [2.912, 3.491, 11.021], [6.835, 2.851, 11.985], [3.517, 8.392, 12.296], [8.201, 5.135, 7.272], [9.337, 1.757, 5.842], [6.716, 5.608, 6.703], [10.294, 5.854, 12.4], [8.079, 3.522, 7.3], [2.84, 0.066, 7.474], [6.01, 0.874, 8.465], [8.202, 7.709, 10.323], [5.057, 2.26, 6.123], [9.622, 5.495, 6.502], [6.843, 0.969, 11.44], [2.783, 8.791, 13.704], [3.342, 8.028, 7.75], [1.396, 0.926, 5.395], [5.08, 5.308, 6.69], [9.887, 1.9, 11.245], [5.751, 3.835, 18.837], [7.493, 1.018, 7.786], [10.034, 3.092, 12.364], [5.546, 4.633, 13.041], [1.676, 6.366, 6.289], [4.148, 4.432, 10.553], [8.055, 8.684, 11.6], [10.037, 2.723, 9.842], [4.261, 6.503, 5.892], [3.59, 9.482, 9.846], [1.408, 1.855, 15.154], [0.707, 5.04, 6.639], [0.564, 9.635, 11.896], [0.707, 1.94, 7.667], [3.476, 2.552, 12.192], [5.08, 1.998, 7.736], [3.683, 8.697, 18.571], [9.076, 4.752, 22.066], [5.582, 10.306, 19.876], [8.84, 10.115, 20.025], [3.824, 2.165, 23.172], [7.324, 2.166, 23.174], [2.493, 2.506, 19.932], [5.573, 6.114, 23.547], [0.664, 1.508, 19.546], [7.969, 4.813, 13.715], [7.449, 10.184, 17.921], [9.075, 7.499, 19.826], [9.032, 8.963, 18.421], [0.32, 8.888, 21.79], [9.077, 3.309, 23.596], [3.824, 8.887, 21.787], [10.002, 5.459, 17.736], [7.471, 7.688, 17.907], [3.828, 6.166, 21.588], [7.425, 2.201, 17.544], [6.692, 2.826, 14.91], [7.318, 8.886, 21.789], [9.069, 10.0, 22.073], [7.322, 6.167, 21.588], [9.07, 0.866, 23.546], [2.07, 5.166, 19.812], [0.178, 6.292, 19.43], [5.572, 10.004, 22.076], [7.329, 3.637, 21.78], [2.073, 3.307, 23.589], [2.494, 3.84, 18.254], [7.085, 4.611, 18.21], [5.087, 2.606, 13.363], [9.045, 4.935, 19.953], [0.325, 6.168, 21.587], [5.577, 4.754, 22.065], [5.573, 0.869, 23.552], [0.321, 7.411, 23.176], [0.205, 10.421, 18.288], [3.823, 7.412, 23.176], [5.618, 7.497, 19.565], [9.068, 8.555, 23.6], [5.413, 5.02, 19.923], [9.105, 3.656, 18.016], [2.191, 10.413, 19.881], [7.356, 6.338, 19.448], [0.323, 2.164, 23.17], [2.072, 6.112, 23.542], [3.827, 3.636, 21.778], [2.072, 0.865, 23.543], [0.32, 0.917, 21.587], [3.278, 6.065, 17.748], [7.43, 1.063, 19.436], [7.319, 7.411, 23.177], [5.803, 2.412, 19.672], [2.886, 0.758, 15.877], [2.072, 9.999, 22.071], [5.742, 8.986, 18.09], [3.647, 6.849, 19.609], [0.271, 7.908, 17.846], [0.548, 3.17, 18.45], [9.121, 2.168, 19.515], [2.722, 7.437, 14.637], [3.83, 0.917, 21.589], [2.072, 8.555, 23.599], [3.953, 1.163, 19.347], [2.584, 1.509, 17.756], [7.32, 0.917, 21.59], [0.325, 3.637, 21.776], [5.57, 8.558, 23.605], [2.076, 4.751, 22.065], [9.073, 6.114, 23.545], [5.575, 3.311, 23.591], [5.562, 9.932, 13.892], [5.143, 8.05, 16.368], [0.77, 4.31, 14.193], [4.446, 1.879, 15.196], [1.74, 9.154, 18.347], [1.862, 4.161, 16.41], [9.479, 7.009, 15.046], [3.644, 9.948, 14.401], [8.889, 6.478, 13.485], [6.22, 1.446, 16.179], [1.3, 9.381, 13.328], [9.767, 3.234, 16.054], [4.497, 3.499, 17.894], [8.552, 3.06, 14.591], [4.904, 0.476, 17.427], [1.362, 8.688, 10.835], [0.078, 6.572, 16.401], [6.346, 4.695, 14.952], [3.874, 6.765, 16.037], [1.792, 7.693, 19.757]]}, "structure_after_r2SCAN": {"cell_angstrom": [10.5, 10.5, 29.0], "elements": "O O Si O O O O O O Si Si O Si Si Si O O O Si O O O Si O O O Si Si O O Si O O O Si O Si O O Si O O O O O Si O Si O Si Si O O Si Si Si O O O O O Si O O O O Si Si O O O O Hf O O Hf Hf O O Hf O O O Hf O O O O O O O O O Hf O O O Hf Hf O O Hf O Hf O O Hf O Hf O Hf O O O Hf O Hf Hf O O O O O Hf Hf O Hf Hf Hf Hf O O O O O O Hf O O O O Hf O O Li O O O Ta O O O Ta Ta O O O Li O O Li Li Ta O", "tags": "01111011100000101111101111100001011011100010001001100011011011101101010121122121111122211211222211222111122221212111122222112112111111221122222211111111111111111111", "positions_angstrom": [[4.499, 5.243, 8.219], [2.133, 2.793, 9.802], [6.911, 4.384, 12.418], [7.577, 7.739, 12.894], [0.468, 0.684, 11.415], [5.368, 9.921, 8.049], [4.955, 5.873, 15.793], [2.01, 9.532, 16.653], [6.727, 0.176, 15.51], [0.792, 3.009, 8.87], [7.914, 2.068, 6.595], [8.447, 5.785, 8.729], [2.76, 0.124, 5.855], [0.438, 2.083, 6.085], [7.54, 6.27, 9.992], [2.792, 8.955, 5.442], [1.85, 4.418, 11.8], [9.555, 9.037, 12.092], [0.778, 3.575, 15.722], [7.663, 5.267, 11.281], [8.47, 1.222, 11.375], [0.823, 3.657, 5.7], [2.976, 8.367, 10.817], [6.071, 1.24, 10.026], [7.015, 9.791, 11.291], [5.872, 0.819, 12.784], [0.532, 4.362, 12.683], [3.788, 9.513, 8.243], [1.086, 4.467, 8.151], [6.609, 2.054, 5.59], [2.963, 7.455, 6.273], [3.383, 6.906, 10.237], [4.731, 3.863, 5.965], [5.943, 6.442, 9.867], [4.453, 5.794, 9.731], [4.02, 1.155, 5.437], [2.945, 3.477, 11.043], [6.77, 2.849, 12.009], [3.532, 8.554, 12.334], [8.201, 5.135, 7.272], [9.337, 1.757, 5.842], [6.716, 5.608, 6.703], [10.282, 5.791, 12.378], [8.079, 3.522, 7.3], [2.84, 0.066, 7.474], [6.01, 0.874, 8.465], [8.22, 7.672, 10.353], [5.057, 2.26, 6.123], [9.622, 5.495, 6.502], [6.845, 0.97, 11.448], [2.772, 8.948, 13.736], [3.342, 8.028, 7.75], [1.396, 0.926, 5.395], [5.08, 5.308, 6.69], [9.889, 1.906, 11.239], [5.464, 4.26, 19.029], [7.493, 1.018, 7.786], [10.094, 3.055, 12.379], [5.483, 4.592, 13.144], [1.676, 6.366, 6.289], [4.151, 4.45, 10.56], [8.047, 8.664, 11.613], [10.028, 2.733, 9.834], [4.261, 6.503, 5.892], [3.575, 9.509, 9.842], [1.45, 2.09, 15.566], [0.707, 5.04, 6.639], [0.549, 9.629, 11.898], [0.707, 1.94, 7.667], [3.555, 2.476, 12.141], [5.08, 1.998, 7.736], [3.477, 9.263, 18.886], [8.814, 5.241, 22.298], [5.375, 10.752, 20.1], [8.572, 10.604, 20.257], [3.562, 2.654, 23.404], [7.062, 2.655, 23.406], [2.351, 2.915, 19.934], [5.311, 6.603, 23.779], [0.441, 1.902, 19.756], [7.939, 4.815, 13.714], [7.175, 10.672, 18.133], [8.794, 7.973, 20.066], [8.775, 9.431, 18.668], [0.058, 9.378, 22.022], [8.815, 3.799, 23.828], [3.562, 9.377, 22.02], [9.919, 5.861, 17.976], [7.225, 8.114, 18.135], [3.566, 6.655, 21.82], [7.314, 2.619, 17.697], [6.681, 2.9, 15.001], [7.056, 9.376, 22.021], [8.807, 10.49, 22.306], [7.06, 6.657, 21.82], [8.808, 1.355, 23.778], [1.805, 5.676, 20.078], [-0.07, 6.827, 19.659], [5.31, 10.493, 22.309], [7.067, 4.127, 22.012], [1.811, 3.796, 23.822], [2.264, 4.448, 18.495], [6.849, 4.999, 18.458], [5.081, 2.539, 13.406], [8.807, 5.424, 20.166], [0.063, 6.657, 21.819], [5.315, 5.243, 22.297], [5.311, 1.358, 23.785], [0.059, 7.9, 23.409], [-0.103, 10.867, 18.506], [3.561, 7.901, 23.408], [5.374, 7.934, 19.808], [8.806, 9.045, 23.833], [5.14, 5.44, 20.134], [8.965, 4.063, 18.19], [1.874, 10.836, 20.228], [7.105, 6.749, 19.672], [0.061, 2.654, 23.402], [1.81, 6.601, 23.775], [3.565, 4.125, 22.01], [1.81, 1.354, 23.776], [0.058, 1.406, 21.819], [3.102, 6.51, 17.992], [7.212, 1.562, 19.661], [7.057, 7.901, 23.41], [5.547, 2.827, 19.826], [2.912, 0.847, 16.093], [1.81, 10.488, 22.304], [5.51, 9.39, 18.329], [3.382, 7.38, 19.852], [-0.041, 8.415, 18.045], [0.418, 3.508, 18.574], [8.932, 2.656, 19.736], [2.741, 7.591, 14.654], [3.568, 1.406, 21.821], [1.81, 9.044, 23.831], [3.688, 1.432, 19.568], [2.277, 1.148, 18.056], [7.058, 1.407, 21.822], [0.063, 4.126, 22.008], [5.308, 9.048, 23.838], [1.814, 5.24, 22.297], [8.811, 6.603, 23.777], [5.313, 3.801, 23.823], [5.592, 9.999, 14.122], [4.817, 8.482, 16.634], [0.729, 4.31, 14.263], [4.424, 2.02, 15.298], [1.522, 9.693, 18.458], [1.764, 4.546, 16.572], [9.493, 6.92, 15.012], [3.568, 10.13, 14.485], [8.88, 6.459, 13.445], [6.205, 1.637, 16.36], [1.276, 9.471, 13.343], [9.711, 3.555, 16.257], [4.198, 3.914, 18.076], [8.528, 3.246, 14.784], [4.691, 0.841, 17.527], [1.369, 8.668, 10.872], [-0.202, 7.082, 16.637], [6.154, 4.797, 14.983], [3.737, 7.073, 16.221], [1.529, 8.222, 19.886]]}, "run_times": ["melt and quench of 2 cells with the learned potential PET-MAD, 64 runs (164 atoms): 1,994 to 6,087 s each on 4 vCPUs (AMD EPYC, Intel Xeon).", "r²SCAN relaxation, 128 runs (164 atoms): 133 to 857 s each on 16 vCPUs (AMD EPYC, Intel Xeon).", "HSE06 single point, 4 runs (164 atoms): 592 to 781 s each on 16 vCPUs (AMD EPYC, Intel Xeon)."]}